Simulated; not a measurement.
{"formula": "Hg2SnSe4", "space_group": "I-4", "property": "surface energy and band edges", "of": {"face": "(1 0 1)", "terminations": ["half a plane of Hg, with Se at 0.47 Å beneath it as cut", "half a plane of Hg, with Se at 0.81 Å and Se at 1.89 Å beneath it as cut"]}, "method": {"name": "r²SCAN+rVV10 on a slab", "program": "dft"}, "notes": ["The cut leaves half of one plane on each side, and a face that ends in a whole plane can have very different values.", "The cut breaks 7.9 Hg–Se (2.68 Å) bonds per nm², for the two new faces together.", "The slab's two sides differ, so its energy and stress are their means, and any pair of numbers is in the order of the terminations.", "The slab is bare and stoichiometric. A learned potential (PET-OMat) chose its cut.", "The values leave out spin–orbit coupling.", "The remaining notes are on the crystal's structure and ground state.", "Without spin–orbit coupling, a narrow gap in r²SCAN+rVV10 of a compound of Sb, Te, Hg or Tl can be too wide as well as too narrow.", "With spin–orbit coupling a gap in r²SCAN+rVV10 is usually too narrow, so it needn't be nearer the real one than the gap without."], "caution": "Some of these results are doubtful; see the notes after them.", "values": {"mean_surface_energy_J_per_m2": null, "ionisation_energy_eV": null, "electron_affinity_eV": null}, "structure": {"cell": {"a": 5.821, "c": 11.62}, "sites": [["Hg", "2a", 0, 0, 0], ["Hg", "2c", 0, 0.5, 0.25], ["Sn", "2b", 0, 0, 0.5], ["Se", "8g", 0.2069, 0.2734, 0.637]], "relaxed_in": "r²SCAN+rVV10", "starting_structure": "a measured one from the Crystallography Open Database", "slab": {"atoms": 56, "thickness_A": 20.8, "surface_cell": {"a": 7.12, "b": 10.88, "gamma": 102.5}}}, "ground_state": {"method": "r²SCAN+rVV10", "program": "dft", "energy_above_hull_meV_per_atom": 12, "magnetic_order": "none"}, "notes_on_the_results": {"notes": ["As cut, the slab has an electric field inside, from a polar cut or from charge that passes between its sides, and it wasn't relaxed. Another termination of this face needn't have one. Such a field tilts a slab's levels, and makes its energy depend on its thickness. So its figures are unreliable, and none is given as a value."], "on_the_method": {"known_error": "None applies, since it gives no value."}}, "run_times": {"this_property": ["The learned potential PET-OMat, first guess at the structure, which DFT may not use (7 atoms): 11 s on 4 vCPUs (AMD EPYC).", "The learned potential PET-OMat, screening and relaxations of candidate slabs, 5 runs (at most 128 atoms): from 60 s (1 face) to 8.6 min (14 faces) on 16 vCPUs (AMD EPYC), summing to 15 min.", "r²SCAN+rVV10 single point, 32 runs: from 21 s (14 atoms, 90 k-points) to 6.3 min (84 atoms, 32 k-points, cell with vacuum) on 16 vCPUs (AMD EPYC), summing to 64 min.", "r²SCAN+rVV10 single point, 3 runs (7 atoms): from 22 s (165 k-points) to 33 s (176 k-points) on 4 vCPUs (AMD EPYC), summing to 82 s.", "r²SCAN+rVV10 relaxation in a fixed cell, 5 runs (8 k-points, cell with vacuum): from 73 s (42 atoms, 6 steps) to 6.0 min (56 atoms, 15 steps) on 16 vCPUs (AMD EPYC), summing to 18 min.", "r²SCAN+rVV10 single point with band energies, 2 runs (cell with vacuum): 3.2 min (56 atoms, 15 k-points, bands at 22 k-points) and 6.1 min (84 atoms, 12 k-points, bands at 17 k-points) on 16 vCPUs (AMD EPYC).", "r²SCAN+rVV10 single point with band energies, 2 runs (7 atoms, bands at 1 k-point): 10 s (75 k-points) and 11 s (5×5×5 k-mesh) on 4 vCPUs (AMD EPYC).", "HSE06 single point with band energies (7 atoms, 75 k-points, bands at 2 k-points): 21 s on 16 vCPUs (AMD EPYC).", "HSE06 single point, 2 runs (6 k-points, cell with vacuum): 4.3 min (42 atoms) and 12 min (56 atoms) on 16 vCPUs (AMD EPYC).", "Together these used 33 vCPU-hours.", "These runs were for 9 cuts of its faces together."]}}